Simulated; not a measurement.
{"formula": "Rb4Mg3H10", "space_group": "Cmce", "property": "point defect", "of": {"defect": "interstitial H"}, "method": {"name": "HSE06 supercell at one k-point, with the atoms held where r²SCAN left them after a search in PBEsol, and corrected for its size", "program": "VASP 6.6.1, with our DFT code for the band gap and the permittivities, and pydefect 0.10.1 for the correction", "known_error": "Hydrogen's levels were 0.09 eV from measured ones on average in eight semiconductors, though in wide gaps it came out deep where a shallow state is also seen."}, "notes": ["Charges from +1 to −1 were calculated, in a supercell of 102 atoms whose images lie 11.4 Å apart. There, at one mean-value k-point, away from Γ, VASP relaxed eleven defect structures with PBEsol, and then, with r²SCAN, the best at each charge that the defect held. A relaxation stops, often at its first step in the second functional, once it is predicted to gain under 4 meV more in the first or 8 meV in the second, and that gain is counted. One that runs out of steps may have up to 50 meV left. The size correction (after Kumagai and Oba) uses a static permittivity of 6.8 to 10.8 by axis.", "Only its likeliest places were calculated, so a lower one may have been missed. Only the nearest neighbours are listed, so longer bonds may be left out.", "The remaining notes are on the crystal's structure and ground state.", "The gap in r²SCAN is typically 20 to 30% too narrow, by our tests."], "caution": "Some of these results are doubtful; see the notes after them.", "structure": {"cell": {"a": 6.004, "b": 14.091, "c": 13.393}, "sites": [["Rb", "8f", 0, 0.04, 0.3611], ["Rb", "8f", 0, 0.243, 0.1042], ["Mg", "4a", 0, 0, 0], ["Mg", "8f", 0, 0.1239, 0.844], ["H", "8e", 0.25, 0.3856, 0.25], ["H", "8f", 0, 0.0252, 0.1447], ["H", "8f", 0, 0.2426, 0.3554], ["H", "16g", 0.2135, 0.0988, 0.9616]], "relaxed_in": "r²SCAN", "starting_structure": "a calculated one from the Materials Project"}, "values": {"host_band_gap_eV": 4.46, "stable_charges": [1, -1], "transition_levels": [{"charges": "+1/-1", "above_valence_band_eV": 2.71, "below_conduction_band_eV": 1.75}]}, "ground_state": {"method": "r²SCAN", "program": "our DFT code", "energy_above_hull_meV_per_atom": 0, "magnetic_order": "none"}, "notes_on_the_results": {"notes": ["VASP then ran HSE06 on three of the defect's structures and on the perfect cell, with the atoms held. Those are the states that were stable in r²SCAN or might become so, and the hybrid hasn't tested any other charge. The valence-band top is the perfect cell's highest level, moved by r²SCAN's step from its k-point to the true top, and the gap of 4.5 eV is HSE06's by our DFT code.", "As the Fermi level rises through the gap, the defect's charge goes from +1 to −1. (+1/−1) lies 2.71 eV above the valence-band top and 1.75 eV below the conduction-band bottom. It takes more than one electron at once (negative U), and there the charge 0 lies 0.24 eV higher.", "Counting from the valence-band top, the study from r²SCAN's energies, in the same gap, has (+1/−1) at 2.66 eV.", "At a charge of −1, it has 1 Mg at 1.97 Å and 3 Rb at 2.72 to 2.83 Å, and one H atom has moved 0.9 Å away from it. At a charge of +1, it has 1 H at 0.77 Å, and one H atom has moved 0.7 Å towards it.", "HSE06 often makes so wide a gap too narrow, by a few tenths of an eV or, in the widest, by over 2 eV, so levels may lie further from one edge or both than is given, and one just inside the true gap may be missed."]}, "run_times": {"this_property": ["Our DFT code, r²SCAN single point (34 atoms, 16 k-points): 17 s on 4 vCPUs (Intel Xeon).", "Our DFT code, HSE06 single point with band energies (34 atoms, 12 k-points, bands at 4 k-points): 3.0 min on 16 vCPUs (Intel Xeon).", "Our DFT code, r²SCAN single point with band energies (34 atoms, 40 k-points, bands at 4 k-points): 16 s on 16 vCPUs (Intel Xeon).", "Our DFT code, r²SCAN DFPT Γ-point phonons, permittivity and Born charges with their ground state (34 atoms, 16 k-points, further k-points of its own for the field's response): 1.7 min on 16 vCPUs (Intel Xeon).", "pydefect, finite-size charge corrections, 13 runs: 2 to 3 s each on 4 vCPUs, summing to 33 s.", "Its runs, timed or not, include those on the perfect crystal, and the semilocal search for the defect's structures."]}}